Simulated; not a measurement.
{"formula": "Cd2SeS", "space_group": "P-4m2", "property": "point defect", "of": {"defect": "Fe on Cd's site"}, "method": {"name": "r²SCAN+rVV10 supercell at one k-point, searched from several starting structures in PBEsol, corrected for its size, and set against HSE06's band edges", "program": "VASP 6.6.1, with our DFT code for the band edges and the permittivity, and pydefect 0.10.1 for the correction", "known_error": "Twenty-nine levels of Ti to Cu, nearly all in tetrahedral semiconductors, were 0.2 eV from measured ones on average, but both in gaps of over 3.5 eV were 0.8 too high; formation energies were 0.5 eV off for Schottky and Frenkel pairs, nearly all in halides, and a like calculation of neutral oxygen vacancies was 0.8 eV off."}, "notes": ["Charges from +4 to −2 were calculated, in a supercell of 48 atoms whose images lie 11.2 Å apart. There, at one mean-value k-point, away from Γ, VASP relaxed 35 defect structures with PBEsol, and then, with r²SCAN+rVV10, the best at each charge that the defect held. A relaxation stops, often at its first step in the second functional, once it is predicted to gain under 4 meV more in the first or 8 meV in the second, and that gain is counted. One that runs out of steps may have up to 50 meV left. The size correction (after Kumagai and Oba) uses a static permittivity of 9.4.", "Where Fe has a partly filled d or f shell, its levels are less sure, since r²SCAN misplaces such a shell.", "An electron that might trap itself beside it wasn't sought. Only the nearest neighbours are listed, so longer bonds may be left out.", "The remaining notes are on the crystal's structure and ground state.", "The gap in r²SCAN+rVV10 is typically 20 to 30% too narrow, by our tests."], "caution": "Some of these results are doubtful; see the notes after them.", "structure": {"cell": {"a": 4.226, "c": 5.973}, "sites": [["Cd", "2g", 0, 0.5, 0.2621], ["Se", "1a", 0, 0, 0], ["S", "1c", 0.5, 0.5, 0.5]], "relaxed_in": "r²SCAN+rVV10", "starting_structure": "a calculated one from the Open Quantum Materials Database"}, "values": {"host_band_gap_eV": 1.76, "stable_charges": [1, 0], "transition_levels": [{"charges": "+1/0", "above_valence_band_eV": 0.94, "below_conduction_band_eV": 0.82}], "formation_energy_with_fermi_level_at_valence_band_top_eV": {"+1": -0.54, "0": 0.4, "-1": 2.84}, "formation_energy_with_fermi_level_in_mid_gap_eV": 0.34, "growth_for_these_energies": {"favours_the_defect": "most", "chemical_potentials_from_elements_at_0_K_eV": {"Fe": 0.0, "Cd": -0.51}, "in_equilibrium_with": ["the phases into which the crystal would decompose, in its place", "solid CdS from the Materials Project", "solid FeS from the Materials Project"]}, "unpaired_electrons": {"+1": 5, "0": 4}, "capture_of_a_carrier": {"charge_before": 0, "captures": "hole", "zero_phonon_line_eV": 0.94, "relaxation_energy_eV": 0.24, "mean_phonon_energy_meV": 28, "huang_rhys_factor": 8.4, "classical_barrier_to_nonradiative_capture_eV": 0.52, "emission_peak_if_radiative_eV": 0.7, "emission_width_at_300_K_eV": 0.27}}, "ground_state": {"method": "r²SCAN+rVV10", "program": "our DFT code", "energy_above_hull_meV_per_atom": 7, "magnetic_order": "none"}, "notes_on_the_results": {"notes": ["Aligned by the mean electrostatic potential, HSE06's valence-band top lies 0.31 eV below r²SCAN+rVV10's, and its conduction-band bottom 0.25 eV above r²SCAN+rVV10's, whose gap is 1.20 eV with the supercell's settings. Unless it is said below, a deep level stays put while those edges move, so its depth changes by that edge's shift.", "At a charge of 0, with four unpaired electrons and 94% of the atoms' spin on one Fe, it has 2 S at 2.35 Å and 2 Se at 2.48 Å, where Cd had 2 S at 2.55 Å and 2 Se at 2.63 Å. At a charge of +1, with five unpaired electrons and 84% of the atoms' spin on one Fe, it has 2 S at 2.29 Å and 2 Se at 2.41 Å, where Cd had 2 S at 2.55 Å and 2 Se at 2.63 Å.", "These energies put the crystal 7 meV per atom above its competing phases of other formulas, which is within the functional's error, so it is taken as level with them, which narrows the chemical potentials' range or fixes them.", "At a charge of 0 the defect can capture a hole from the valence-band top, which frees 0.94 eV. The atoms then move, by 1.8 amu^½ Å in mass-weighted distance, and give 0.24 eV to phonons, so the emission peaks at 0.70 eV. Of that relaxation, 0.11 eV is the correction for the cell's size, mostly for the ions' polarisation beyond it. The motion and its forces are only those within the cell. By the forces that set off that motion, the phonons' mean energy is 28 meV, and so the Huang–Rhys factor is 8.4. That makes the band 0.19 eV wide at half its height in the cold, and 0.27 eV at 300 K. The two states' parabolas cross 0.52 eV up, which is the classical barrier to capture without light. Any error in HSE06's gap passes into these energies. Stiff modes rule the phonons' mean energy, so the Huang–Rhys factor is a lower bound. This isn't the light of a transition within Fe's own d or f shells, which wasn't calculated. In our tests in GaN, this method's emission peaks were 0.15 to 0.9 eV too low.", "With the Fermi level at the valence-band top, the formation energy is 1.06 eV at a charge of +2 and 7.63 eV at −2. By these runs those charges are never stable, and in a larger cell the defect may not keep them.", "With the Fermi level less than 0.54 eV above the valence-band top its energy is below zero, so it would form until it had pushed the Fermi level back."]}, "run_times": {"this_property": ["Our DFT code, r²SCAN single point, 2 runs (4 atoms): 4 s (96 k-points) and 8 s (392 k-points) on 4 vCPUs (AMD EPYC).", "Our DFT code, r²SCAN single point with band energies, 2 runs (4 atoms, 96 k-points): 6 s (bands at 3 k-points) and 7 s (bands at 78 k-points) on 4 vCPUs (AMD EPYC).", "Our DFT code, HSE06 single point with band energies (4 atoms, 245 k-points, bands at 1 k-point): 75 s on 16 vCPUs (Intel Xeon).", "Our DFT code, r²SCAN single point with band energies (4 atoms, 245 k-points, bands at 4 k-points): 10 s on 4 vCPUs (Intel Xeon).", "Our DFT code, r²SCAN DFPT Γ-point phonons, permittivity and Born charges with their ground state (4 atoms, 216 k-points, 1,000-point k-mesh for the density and further k-points of its own for the field's response): 3.3 min on 4 vCPUs (Intel Xeon).", "pydefect, finite-size charge corrections, 43 runs: 2 to 4 s each on 4 vCPUs, summing to 95 s.", "Its runs, timed or not, include those on the perfect crystal, and any on an element, but not those behind its hull of competing phases."]}}